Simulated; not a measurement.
{"formula": "V2Al3", "space_group": "P4/m", "property": "relaxed structure and formation energy", "method": {"name": "r²SCAN", "program": "dft", "known_error": "On alloys and other crystals with few anions or none in our tests, it missed measured formation enthalpies by 0.05 eV per atom and volumes by 1.5% on average. Its competing phases and elements may have used any of our builds. Put on one zero, their energies agreed within 0.13 meV per atom in nine of ten, but about one magnetic run in fifty ended in another state."}, "notes": ["A learned potential took the relaxation's first steps, and DFT finished it. No distortion of lower symmetry was looked for, except any that an order of spins or orbitals brings, so the crystal may be unstable against one.", "In our tests the cohesive energies of 22 transition metals missed by 0.4 eV per atom on average, and a compound carries its elements' errors in proportion.", "The states at the Fermi level are averaged over about 0.1 eV.", "A label such as Al1 counts that element's sites, in the structure's order.", "The formation energy is relative to bcc V and fcc Al."], "structure": {"cell": {"a": 6.038, "c": 3.908}, "sites": [["V", "4j", 0.199, 0.3831, 0], ["Al", "1a", 0, 0, 0], ["Al", "1d", 0.5, 0.5, 0.5], ["Al", "4k", 0.1017, 0.6887, 0.5]], "relaxed_in": "r²SCAN", "before_relaxation": {"source": "a calculated one from the Open Quantum Materials Database", "space_group": "P4/m", "cell": {"a": 6.059, "c": 3.936}, "sites": [["V", "4j", 0.2, 0.3836, 0], ["Al", "1a", 0, 0, 0], ["Al", "1d", 0.5, 0.5, 0.5], ["Al", "4k", 0.1025, 0.6883, 0.5]]}}, "values": {"formation_energy_eV_per_atom": -0.264, "energy_above_hull_meV_per_atom": 82, "cohesive_energy_eV_per_atom": 4.29, "band_gap_eV": 0.0, "states_at_fermi_level_per_eV_per_atom": 0.65, "unenhanced_sommerfeld_coefficient_mJ_per_K2_per_mol_of_atoms": 1.54, "density_g_per_cm3": 4.26, "volume_Å3_per_atom": 14.25, "magnetic_order": "none", "dimensions_of_bonding": 3, "is_polar": false, "nearest_neighbours_Å": {"Al–Al": 2.59, "V–Al": 2.61}, "neighbours": {"V": "9 Al at 2.61 to 2.76 Å and 3 V (2 at 2.76 and 1 at 2.79 Å) [cuboctahedron]", "Al1": "4 V at 2.61 Å and 8 Al at 2.78 Å [cuboctahedron]", "Al2": "4 Al at 2.66 Å and 8 V at 2.76 Å [cuboctahedron]", "Al3": "6 Al at 2.59 to 2.80 Å and 6 V (2 at 2.68, 2 at 2.70 and 2 at 2.75 Å) [cuboctahedron]"}, "lowest_mixture_of_other_formulas": [{"formula": "VAl", "space_group": "P2_1/m", "share_of_atoms": 0.6, "formation_energy_eV_per_atom": -0.351, "structure_is_from": "OQMD"}, {"formula": "VAl3", "space_group": "I4/mmm", "share_of_atoms": 0.4, "formation_energy_eV_per_atom": -0.336, "structure_is_from": "the Materials Project"}], "energy_above_that_mixture_meV_per_atom": 82}, "notes_on_the_results": {"notes": ["The hull is built from a list of measured and predicted phases of these elements, in the same method. Most of those were relaxed by a learned potential and then loosely by DFT, which in a few left the potential's cell as it was. Where a further search of such a phase's structure and magnetic order ended lower and lowers the hull, that result counts.", "Another structure of this formula, one from Alexandria in space group C2/m, lies 14 meV per atom below the crystal. That structure has a formation energy of −0.277 eV per atom and 14.3 Å³ per atom, and is listed with 5 atoms in its primitive cell. On its own mesh of k-points, that structure's gap is zero in r²SCAN.", "No lower state came from starting with parallel or opposed spins."]}, "run_times": {"relaxation_and_ground_state": ["The learned potential PET-OMat, first guess at the structure, which DFT may not use (10 atoms): 8 s on 4 vCPUs (Intel Xeon).", "r²SCAN single point, 7 runs (10 atoms): from 7 s (300 k-points, light settings) to 18 s (300 k-points, spin-polarised, light settings) on 4 vCPUs (Intel Xeon), summing to 91 s.", "r²SCAN single point, 5 runs (spin-polarised, light settings): from 9 s (10 atoms, 300 k-points) to 15 s (20 atoms, 192 k-points) on 16 vCPUs, summing to 65 s.", "r²SCAN relaxation (10 atoms, 300 k-points, 6 steps): 10 s on 16 vCPUs (Intel Xeon).", "r²SCAN single point with band energies (10 atoms, 300 k-points, bands at 218 k-points): 8 s on 16 vCPUs (Intel Xeon).", "Together these used 29 vCPU-minutes."]}}